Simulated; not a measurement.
{"formula": "Ba7Mn(BO3)6", "space_group": "R-3", "property": "electronic permittivity and Born charges", "method": {"name": "HSE06 perturbation theory, with the ions held, on the structure from r²SCAN+U (U = 1.7 eV on Mn), in its magnetic order", "program": "dft", "known_error": "In our tests of HSE06 on 15 magnetic insulators, beside four in which it gave no value or didn't finish, the electronic permittivity was typically 6% from the measured one, and no crystal's mean error was much over 10%, except in two compounds of Eu, whose values were 20 and 51% too high."}, "notes": ["The indices and the reflectance, at normal incidence, hold well below the gap and above the vibrations, and the polarisability is by Clausius and Mossotti's relation. A single permittivity is a mean over directions, and the single index and the reflectance follow from the mean electronic permittivity. The principal indices are listed lowest first, and the birefringence is their spread.", "Tensors have x along a and y in the plane of a and b, and a Born tensor is that of the atom at its site's listed position, with a row for each direction of the field. An element's sites are numbered in the structure's order.", "The structure's stability wasn't tested in HSE06.", "The remaining notes are on the crystal's structure and ground state.", "In our tests on oxides, the gap in r²SCAN with a U missed measured ones by 0.5 eV on average, and was about as often too wide as too narrow.", "r²SCAN+U can choose the wrong magnetic order, or give one to a crystal that really has none."], "caution": "The crystal's structure or ground state is in some doubt; see the notes after the results.", "structure": {"cell": {"a": 13.011, "c": 9.526}, "sites": [["Ba", "3a", 0, 0, 0], ["Ba", "18f", 0.0382, 0.4705, 0.2987], ["Mn", "3b", 0, 0, 0.5], ["B", "18f", 0.0584, 0.1866, 0.2556], ["O", "18f", 0.0106, 0.254, 0.2118], ["O", "18f", 0.0303, 0.1395, 0.3934], ["O", "18f", 0.034, 0.8637, 0.1759]], "relaxed_in": "r²SCAN+U (U = 1.7 eV on Mn)", "starting_structure": "a guess, made by putting other elements into another crystal's structure, and relaxing or resizing it with learned potentials"}, "values": {"electronic_permittivity": 3.31, "refractive_index": 1.82, "principal_refractive_indices": [1.81, 1.81, 1.842], "birefringence": 0.032, "reflectance_below_the_gap": 0.085, "electronic_polarisability_Å3_per_formula_unit": 48.4, "electronic_permittivity_tensor": [[3.28, 0, 0], [0, 3.28, 0], [0, 0, 3.39]], "born_charges_e": [{"site": "Ba1", "mean": 2.77, "tensor": [[2.41, -0.05, 0], [0.05, 2.41, 0], [0, 0, 3.49]]}, {"site": "Ba2", "mean": 2.71, "tensor": [[2.84, 0.42, 0.19], [0.35, 2.84, 0.11], [0.26, -0.19, 2.46]]}, {"site": "Mn", "mean": 3.88, "tensor": [[3.77, -0.2, 0], [0.2, 3.77, 0], [0, 0, 4.1]]}, {"site": "B", "mean": 2.19, "tensor": [[2.24, -0.73, -0.09], [-0.5, 1.4, -1.52], [-0.58, -0.77, 2.93]]}, {"site": "O1", "mean": -2.08, "tensor": [[-2.21, 0.48, -0.22], [0.64, -2.18, 0.68], [-0.29, 0.52, -1.86]]}, {"site": "O2", "mean": -1.93, "tensor": [[-1.33, 0.27, -0.3], [0.01, -1.86, 1.24], [0, 1.0, -2.59]]}, {"site": "O3", "mean": -2.0, "tensor": [[-1.83, -0.04, 0.08], [-0.19, -1.98, -0.26], [-0.19, -0.29, -2.2]]}]}, "ground_state": {"method": "r²SCAN+U", "program": "dft", "energy_above_hull_meV_per_atom": 3, "magnetic_order": "ferromagnetic", "kind_of_order_is_decided_in_this_method": false}, "notes_on_the_results": {"notes": ["The remaining notes are on the crystal's structure and ground state.", "The magnetic order is undecided, since the lowest states are too close to rank with confidence. The spins lie 8.2 Å or more apart and hardly couple, so they would be paramagnetic at all but the lowest temperatures."]}, "run_times": {"this_property": ["HSE06 single point (32 atoms, 3×3×3 k-mesh, spin-polarised): 52 s on 16 vCPUs (AMD EPYC).", "HSE06 DFPT permittivity and Born charges with their ground state (32 atoms, 3×3×3 k-mesh, further k-points of its own for the field's response, spin-polarised): 12 min on 32 vCPUs (Intel Xeon).", "Together these used 6.8 vCPU-hours."]}}